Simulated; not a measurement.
{"formula": "FrNa2BS3", "space_group": "Pmmn", "property": "refractive index and optical absorption", "method": {"name": "r²SCAN+rVV10 by independent particles, moved to HSE06's gap, without excitons, local fields, phonons or spin–orbit coupling", "program": "dft", "known_error": "In our tests on 54 crystals with direct gaps over 1.2 eV, it missed the refractive index measured below the gap by 3% on average, while Abbe numbers were about a quarter too high, and absorption near the edge was often only half the measured."}, "notes": ["Local fields, which are strong in a molecule or a molecular ion, would lower the index most along its bonds, and can halve the birefringence.", "The onsets share the error of HSE06's gap. In our tests on 150 semiconductors to which it gave 1 to 4 eV, HSE06 missed the measured gap by 0.3 eV on average, and was up to about 1 eV too narrow in ionic ones.", "Coordinates of k are in the reciprocal axes of the conventional cell.", "The remaining notes are on the crystal's structure and ground state.", "Nearly all the compounds of Fr from which the hull is built are copies of like elements' compounds, so a missing competing phase is likelier than usual.", "The gap in r²SCAN+rVV10 is typically 20 to 30% too narrow, by our tests."], "caution": "Some of these results are doubtful; see the notes after them.", "values": {"refractive_index_at_long_wavelengths": 1.94, "electronic_permittivity": 3.75, "refractive_index_at_589_nm": 2.0, "refractive_index_at_589_nm_by_polarisation": {"along a": 2.06, "along b": 1.86, "along c": 2.07}, "birefringence_at_long_wavelengths": 0.185, "birefringence_at_589_nm": 0.217, "abbe_number": 21, "onset_of_direct_absorption_at_1_per_μm_eV": 4.27, "onset_above_band_gap_eV": 0.82, "onset_of_direct_absorption_at_10_per_μm_eV": 4.51, "direct_absorption_at_589_nm_per_μm": 0, "efficiency_of_an_ideal_solar_cell_0.5_μm_thick_by_direct_absorption_percent": 0.2}, "structure": {"origin_choice": 2, "cell": {"a": 7.063, "b": 7.301, "c": 6.733}, "sites": [["Fr", "2a", 0.25, 0.25, 0.1187], ["Na", "4e", 0.25, 0.5256, 0.6291], ["B", "2b", 0.25, 0.75, 0.2264], ["S", "2b", 0.25, 0.75, 0.9575], ["S", "4f", 0.5279, 0.25, 0.6314]], "relaxed_in": "r²SCAN+rVV10", "starting_structure": "a guess, made by putting other elements into another crystal's structure, with its cell estimated from like compounds, by learned potentials and a fit to DFT's volumes"}, "ground_state": {"method": "r²SCAN+rVV10", "program": "dft", "energy_above_hull_meV_per_atom": 0, "magnetic_order": "none"}, "notes_on_the_results": {"notes": ["Every transition is moved up by 0.67 eV, which makes the least direct gap 3.56 eV, as in HSE06. The band gap in HSE06 is 3.45 eV, and without phonons nothing is absorbed between the two.", "The transition across r²SCAN+rVV10's least direct gap, at the zone-boundary point k = (0, 0, 0.5), is forbidden or nearly so: its Kane energy 2|p|²/m is under 0.01 eV. The first transition at that point whose mean Kane energy is 1 eV or more lies 1.47 eV higher.", "Direct absorption that is under 1 per μm, but can still matter in a thick piece, begins at the least direct gap of 3.56 eV.", "Some polarisation reaches 1 per μm at 3.73 eV, but from 4.00 to 4.21 eV none does, and only at 4.52 eV do they all. By axis, it is first reached at 3.73 eV along a, 4.52 eV along b and 4.22 eV along c. In between, the strongest absorption falls back to 0.87 per μm, at 4.10 eV.", "Up to 11 eV, the mean ε₂, smoothed by 0.1 eV, has peaks of 5.1 at 5.1 eV, 5.2 at 7.1 eV, 4.6 at 8.6 eV and 4.9 at 9.7 eV.", "A weaker band lies below the main absorption, and the onset at 1 per μm may be either's."]}, "run_times": {"this_property": ["HSE06 single point with band energies (14 atoms, 36 k-points, bands at 6 k-points): 11 s on 32 vCPUs (Intel Xeon).", "r²SCAN+rVV10 single point with independent-particle optics, 2 runs (14 atoms, 54 k-points): 29 s (1 k-point for the optics, 29 empty bands) and 3.7 min (64 empty bands, k·p interpolation between the k-points) on 4 vCPUs.", "Together these used 23 vCPU-minutes."]}}